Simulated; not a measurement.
{"formula": "Ba2PdAgSb2", "space_group": "P-6m2", "property": "Bader charges", "method": {"name": "r²SCAN+rVV10, with Bader's analysis of the density", "program": "our DFT code", "known_error": "In our tests on over 100 crystals, our DFT code's and VASP's mean charges of an element differed by 0.01 e in the median, and by about 0.3 e at most, in perchlorates, where our DFT code's match a calculation with all the electrons."}, "notes": ["Sites are numbered by element in the order of the structure's list, and are given only where an element's atoms differ by 0.05 e or more.", "A Bader charge is not an oxidation state: in a salt it's usually smaller, and in an alloy it also counts how the atoms share the space.", "Our own script averages the atoms' charges, and gives any maximum of the density on a bond between two like atoms of a non-metal or metalloid to those atoms.", "Electrons between the atoms, as in an electride, count as an atom's unless the density has a maximum there.", "The values leave out spin–orbit coupling."], "structure": {"cell": {"a": 4.688, "c": 9.608}, "sites": [["Ba", "2g", 0, 0, 0.2434], ["Pd", "1c", "1/3", "2/3", 0], ["Ag", "1f", "2/3", "1/3", 0.5], ["Sb", "1d", "1/3", "2/3", 0.5], ["Sb", "1e", "2/3", "1/3", 0]], "relaxed_in": "r²SCAN+rVV10", "starting_structure": "a calculated one from the Open Quantum Materials Database"}, "values": {"mean_charges_e": {"Ba": 1.33, "Pd": -0.71, "Ag": -0.38, "Sb": -0.79}, "charges_of_unlike_sites_e": {"Sb1": -0.85, "Sb2": -0.72}, "mean_basin_volumes_Å3": {"Ba": 28.1, "Pd": 27.3, "Ag": 26.3, "Sb": 36.5}}, "ground_state": {"method": "r²SCAN+rVV10", "program": "our DFT code", "energy_above_hull_meV_per_atom": 6, "magnetic_order": "none"}, "run_times": {"this_property": ["Our DFT code, r²SCAN+rVV10 single point with Bader charges (6 atoms, 605 k-points): 25 s on 4 vCPUs (AMD EPYC)."]}}